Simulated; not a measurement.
{"formula": "AgBF4", "space_group": "Pnma", "property": "band gap under pressure", "method": {"name": "r²SCAN, from cells of slightly less and more volume with the shape and atoms relaxed, at 0 K", "program": "dft", "known_error": "In our tests of r²SCAN on nine mostly stiff crystals without moments, the gap's dE/d ln V was on average 1.0 eV from the measured one and its dE/dP 7 meV per GPa, though a soft crystal's error per GPa can be many times that."}, "notes": ["The remaining notes are on the crystal's structure and ground state.", "r²SCAN puts Cu's and Ag's filled d levels too high, so such a compound's gap is typically 1 to 2 eV too narrow, and can close."], "caution": "Some of these results are doubtful; see the notes after them.", "values": {"gap_slope_with_pressure_meV_per_GPa": 4.3, "gap_slope_with_log_volume_eV": -0.18, "least_direct_gap_slope_with_log_volume_eV": -0.18, "hydrostatic_bulk_modulus_GPa": 42.2}, "structure": {"cell": {"a": 8.016, "b": 5.25, "c": 6.709}, "sites": [["Ag", "4c", 0.1791, 0.25, 0.1675], ["B", "4c", 0.0665, 0.25, 0.6847], ["F", "4c", 0.2008, 0.25, 0.5523], ["F", "4c", 0.4153, 0.25, 0.9164], ["F", "8d", 0.0768, 0.0321, 0.8076]], "relaxed_in": "r²SCAN", "starting_structure": "a measured one from the Crystallography Open Database"}, "ground_state": {"method": "r²SCAN", "program": "dft", "energy_above_hull_meV_per_atom": 0, "band_gap_eV": 3.7, "magnetic_order": "none"}, "notes_on_the_results": {"notes": ["With 2% less and more volume (steps of 0.02 in ln V), and the shape and atoms relaxed, the pressure changes by +0.90 and −0.79 GPa, which is a bulk modulus of 42.2 GPa. Each 1% of volume changes a by 0.24%, b by 0.42% and c by 0.34%.", "The r²SCAN gap changes by +5 meV when squeezed and by −2 meV when stretched, so dE/d ln V is −0.18 eV and dE/dP is 4.3 meV per GPa. The two sides differ, so that slope is rough.", "The gap stays direct, so the least direct gap has nearly the same slope.", "A slope of under 1 eV in the volume is within the method's error, so even its sign is unsure."]}, "run_times": {"this_property": ["r²SCAN relaxation in a fixed cell, 8 runs (24 atoms, 144 k-points): from 12 s (2 steps) to 27 s (5 steps) on 16 vCPUs (AMD EPYC), summing to 2.2 min.", "r²SCAN single point with band energies, 3 runs (24 atoms, 36 k-points, bands at 47 k-points): 8 s each on 16 vCPUs (AMD EPYC), summing to 24 s.", "Together these used 41 vCPU-minutes."]}}